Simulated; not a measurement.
{"property": "adsorption energy", "adsorbate": "InMe3", "adsorbate_name": "trimethylindium", "adsorbate_formula": "C3H9In", "surface": "bare cubic TaN(100), distorted", "series": ["Adsorption of the compounds MMe3 on bare cubic TaN(100), distorted, changing the central atom M", "Adsorption of InMe3 on the bare (100) faces of cubic nitrides and carbides, changing the compound"], "definition": "The energy of the slab with one adsorbate, less those of the relaxed clean slab and the free adsorbate, so that a negative one means binding. It has no zero-point, thermal or spin–orbit term.", "method": "Plane-wave PAW DFT, with a dipole correction and Gaussian smearing of 0.2 eV, extrapolated to none. r²SCAN+rVV10 relaxed the slabs at a cutoff of 570 eV with a Γ-centred 3×3 mesh. rev-vdW-DF2 and vdW-DF2 each relaxed the lowest structure and its references again, with no search of its own (so a looser form may be lower in it) and with the slab scaled to its own lattice, at 510 eV (570 for vdW-DF2). The free adsorbate is in a box, at Γ with 0.01 eV of smearing, relaxed from a conformer that the learned potential OrbMol chose. The DFT code's cutoffs are the middle of a smooth edge, and its single points have its search for lower electronic states. The slab's runs have no spin.", "slab": "The slab was cut from the bulk crystal, with 3 atomic layers. The lowest is held at the bulk's places. The best arrangements from annealing with the learned potential PET-MAD-S were at most 0.01 eV lower in DFT. Its cell has 48 Ta and 48 N, and one adsorbate on one side, which is 0.65 per nm².", "search": "The learned potential PET-MAD with D3 and another learned potential proposed poses from 240 starts and 48 further moves. DFT took a few steps in 12 trials, and went on to relax 5. The search was for the whole molecule, and didn't look for its reactions, whose products may lie much lower. Starts were put in contact, so a barrier may lie between the gas and a structure here.", "known_errors": "Against 5 measured energies of small molecules on RuO₂, IrO₂ and TiN, r²SCAN+rVV10 failed our check. It missed them by 0.47 eV on average (41% of their mean), mostly binding too strongly. The other methods' errors in the energies were 31% in rev-vdW-DF2, 17% in vdW-DF2 and 36% in RPBE. None of those adsorbates had In. Against the RPA on its own structures, on Cu, Ru, Mo and TiN, r²SCAN+rVV10 bound molecules more strongly by 0.42 eV on average (44%, in 38 cases), and atoms and radicals by 0.45 eV (12%, in 17). rev-vdW-DF2 did so by 21% and 13%. In 70 random cases, two searches that were at least as thorough as this one differed by over 0.05 eV in five (by up to 1.2 eV, or about 50%), and in a sixth only one of them found a minimum with the molecule whole. So a lower structure is missed in a few per cent or more. In 25 cases, 1.3 to 2 times the area moved the energy by 0.02 eV on average (1%), and 0.19 at most. On ten metallic faces two more held layers moved CO's and O's energies by 0.06 eV on average (2%), and by 0.13 at most. ", "notes": ["Real cubic TaN has vacancies. This perfect, thin slab distorts, which lifts one top N in four and lowers the energy by about 0.17 eV for each top Ta. That pattern is this cell's, not a measured one, and an adsorbate can change it.", "The energies here count from a higher, metastable form."], "adsorption_energy_eV": {"r²SCAN+rVV10": -1.67, "rev-vdW-DF2": -1.24, "vdW-DF2": -0.69}, "agreement": "The 3 functionals agree on the sign. They span 0.98 eV, or 59% of r²SCAN+rVV10's value.", "lower_product_from_another_start": {"about": "So in r²SCAN+rVV10 the whole adsorbate is at best metastable. The barrier to this wasn't calculated and may be high, and other products may lie lower.", "binding": "It is split into CH3In (bonded to the surface's Ta) and 2 × CH3 (bonded to the surface's Ta). Within the adsorbate 2 In–C bonds opened.", "energy_from_the_same_zero_eV": {"r²SCAN+rVV10": -2.88, "rev-vdW-DF2": -2.66, "vdW-DF2": null}, "why_null": {"vdW-DF2": "In that functional the slab distorted far from the adsorbate, so its energy isn't that of binding alone."}}, "log10_of_the_desorption_rate_per_s": {"about": "Only an estimate, which takes the binding energy for the barrier. Its prefactor of 1e16 per second is assumed, and could be off by two or three powers of ten. Each 0.1 eV of error in the energy is about another, and r²SCAN+rVV10 mostly binds too strongly, so the true rate is probably higher, and may lie outside the range. A reaction may come first.", "150 °C": {"r²SCAN+rVV10": -4, "range_over_the_functionals": [-4, 8]}, "300 °C": {"r²SCAN+rVV10": 1, "range_over_the_functionals": [1, 10]}}, "in_r²SCAN+rVV10": {"geometry": {"about": "A bond here is a distance within 0.4 Å of the sum of two covalent radii, or 0.3 Å with H.", "binding": "Its In is bonded to 1 N of the surface; 2 of its C are each bonded to 1 Ta of the surface; 2 of its H are each bonded to 1 Ta of the surface.", "bonds_to_the_surface": {"adsorbate In (which had bonds to 3 C) to surface N (which had bonds to 5 Ta)": {"ang": [2.27], "bond_index_ICOBI": [0.46]}, "adsorbate C (which had bonds to 3 H and 1 In) to surface Ta (which had 5 N among its neighbours)": {"ang": [2.67, 2.68], "bond_index_ICOBI": [0.2, 0.2]}, "adsorbate H (which had bonds to 1 C) to surface Ta (which had 5 N among its neighbours)": {"ang": [2.27, 2.27], "bond_index_ICOBI": [0.05, 0.05]}}, "height_of_its_lowest_In_over_the_outermost_N_ang": 2.09, "its_most_changed_bonds_free_and_adsorbed_ang": {"In–C": [[2.169, 2.232], [2.169, 2.232], [2.169, 2.172]]}, "angles_free_and_adsorbed_deg": {"at its bonded In": [[119.3, 120.0, 120.7], [110.2, 115.0, 115.0]]}, "largest_move_in_the_slab_but_for_H_ang": {"N": 0.42}, "shortest_distance_to_its_periodic_images_ang": 7.19}, "parts_of_the_energy_eV": {"straining_the_slab": 0.26, "straining_the_adsorbate": 0.64, "joining_the_two_in_those_shapes": -2.57}, "rVV10's_term_within_the_whole_eV": -0.63, "bader_charges_e": {"net_on_the_adsorbate's_atoms": -0.07, "at_its_closest_bonds_before_and_after": {"adsorbate In (which had bonds to 3 C)": [1.23, 1.29], "surface N (which had bonds to 5 Ta)": [-1.77, -1.81], "adsorbate C (which had bonds to 3 H and 1 In)": [-0.38, -0.5], "adsorbate H (which had bonds to 1 C)": [-0.01, 0.0]}}, "dipole_of_the_free_adsorbate_debye": 0.01, "work_function_clean_and_covered_eV": [3.35, 3.13], "d_band_centre_of_the_clean_site_from_the_fermi_level_eV": {"Ta": 0.56}, "other_relaxed_structures": [{"binding": "Its In is bonded to 1 N of the surface; 2 of its C are each bonded to 1 Ta of the surface.", "closest_bonds": ["adsorbate In (which had bonds to 3 C) to surface N (which had bonds to 5 Ta), 2.21 Å", "adsorbate C (which had bonds to 3 H and 1 In) to surface Ta (which had 5 N among its neighbours), 2.73 Å"], "energy_from_the_same_zero_eV": -1.56}], "structure": {"about": "In Å, from the slab's nearest atom, with z along the outward normal.", "cell_ang": [[12.409, 0.0, 0.0], [0.0, 12.409, 0.0], [0.0, 0.0, 26.0]], "adsorbate": ["In -2.99 -3.14 2.09", "C -4.90 -3.13 3.13", "H -4.70 -3.14 4.20", "H -5.49 -4.01 2.87", "H -5.48 -2.24 2.88", "C -1.74 -1.31 2.39", "H -2.43 -0.54 2.73", "H -0.97 -0.79 1.81", "H -1.16 -1.68 3.24", "C -1.76 -4.97 2.39", "H -1.20 -4.61 3.26", "H -2.45 -5.76 2.70", "H -0.97 -5.47 1.81"], "nearest_atoms_of_the_slab": ["N 0.00 0.00 0.00", "N 0.00 -6.27 0.00", "N -3.24 -3.14 -0.17", "Ta -1.54 -1.52 -0.27", "Ta -1.54 -4.75 -0.27", "N -3.17 -6.27 -0.15", "N -0.12 -3.14 0.13", "N -3.17 0.00 -0.15", "N -6.31 -3.14 -0.03", "Ta -1.51 1.62 -0.31", "Ta -1.51 -7.89 -0.31", "Ta 1.41 -4.59 -0.31", "Ta 1.41 -1.69 -0.31", "Ta -4.91 -4.82 -0.31", "Ta -4.91 -1.45 -0.31", "N -6.29 -0.01 0.43", "N -6.29 -6.26 0.43"]}}, "as_the_other_functionals_relaxed_it": {"rev-vdW-DF2": {"lattice_longer_by_percent": 0.4, "bond_from_its_In_to_N_ang": 2.3}, "vdW-DF2": {"lattice_longer_by_percent": 2.9, "binding": "Its In is near enough to the surface's Ta for a long or partial bond.", "distance_from_its_In_to_Ta_ang": 3.43, "clean_slab's_largest_move_from_r²SCAN+rVV10's_scaled_one_ang": 0.5, "note": "Relaxed again without the adsorbate, its slab ended 0.04 eV below its first form in this functional, and its energies count from that lower one."}}, "orbital_levels_from_the_vacuum_eV": {"about": "An empty level within 1.2 eV of the vacuum is left out.", "r²SCAN+rVV10": {"free_adsorbate": {"highest_filled": -6.04, "lowest_empty": -1.29}}}, "runs_below": "They are those on the slab with its adsorbate, and any that ran out of memory. The references' had like inputs, and are left out with their warnings. The first steps were stopped after six on purpose, which the DFT code can call a failure.", "run_times": ["run in the DFT code that needed more memory, 19 runs: 120 to 350 s each on 8 vCPUs (AMD EPYC).", "relaxations with a learned potential, and not DFT (109 atoms): 46 s on one shared H100.", "search for poses with the learned potential PET-MAD-S 1.6.0 and D3 (109 atoms): 1,709 s on 16 vCPUs (AMD EPYC).", "r²SCAN+rVV10 first steps from several poses in the DFT code, 4 runs (109 atoms): 1,163 to 2,777 s each on 16 vCPUs (AMD EPYC).", "r²SCAN+rVV10 relaxation, 5 runs (109 atoms): 766 to 3,699 s each on 16 vCPUs (AMD EPYC).", "r²SCAN+rVV10 single point, 3 runs (109 atoms): 606 to 1,177 s each on 16 vCPUs (AMD EPYC, Intel Xeon).", "rev-vdW-DF2 relaxation, 2 runs (109 atoms): 891 to 1,261 s each on 16 vCPUs (AMD EPYC).", "rev-vdW-DF2 single point, 2 runs (109 atoms): 120 to 190 s each on 16 vCPUs (AMD EPYC).", "vdW-DF2 relaxation, 2 runs (109 atoms): 1,833 to 3,254 s each on 16 vCPUs (AMD EPYC).", "vdW-DF2 single point, 2 runs (109 atoms): 221 to 232 s each on 16 vCPUs (AMD EPYC)."]}